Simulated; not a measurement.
{"formula": "Sr3Au3Sn2", "space_group": "Cmcm", "property": "plasma frequency and Fermi velocity", "method": {"name": "r²SCAN", "program": "The DFT code and BoltzTraP2 26.3.1", "known_error": "In our tests on 28 metals, its plasma frequencies missed the measured ones by 13% in the median and were mostly too high, most of all in the magnets Fe and FeSn, at 1.7 and 2.6 times the measured."}, "notes": ["BoltzTraP2 interpolated the bands from 1571 irreducible k-points. The sums over the Fermi surface are at 300 K, without spin–orbit coupling. The plasma frequency is Drude's, unscreened. All electrons are taken to have one mean free path λ, which isn't calculated. Correlations that make electrons heavier are left out."], "structure": {"cell": {"a": 4.777, "b": 11.58, "c": 16.03}, "sites": [["Sr", "4c", 0, 0.1112, 0.25], ["Sr", "8f", 0, 0.4104, 0.1018], ["Au", "4c", 0, 0.8177, 0.25], ["Au", "8f", 0, 0.1108, 0.042], ["Sn", "8f", 0, 0.2944, 0.5983]], "relaxed_in": "r²SCAN", "starting_structure": "a calculated one from the Alexandria database"}, "values": {"plasma_frequency_eV": 3.08, "rms_fermi_velocity_1e5_m_per_s": 4.36, "resistivity_times_mean_free_path_1e-16_ohm_m2": 24.5, "lowest_plasma_frequency_eV": 2.18, "highest_plasma_frequency_eV": 3.46, "resistivity_times_mean_free_path_along_best_axis_1e-16_ohm_m2": 19.0, "resistivity_times_mean_free_path_along_worst_axis_1e-16_ohm_m2": 42.8}, "ground_state": {"method": "r²SCAN", "program": "dft", "energy_above_hull_meV_per_atom": 83, "magnetic_order": "none"}, "notes_on_the_results": {"notes": ["The plasma frequency is 3.46 eV along a, 3.43 along c and 2.18 along b, with a root mean square of 3.08. On their own k-mesh, these sums have 0.53 states per eV and atom at the Fermi level.", "The resistivity times λ is 19.0 × 10⁻¹⁶ Ω m² along a, 21.5 along c and 42.8 along b, with a harmonic mean of 24.5."]}, "run_times": {"this_property": ["r²SCAN single point with band energies, 10 runs (16 atoms, 120 k-points): from 18 s (bands at 42 k-points) to 2.6 min (bands at 320 k-points) on 16 vCPUs (Intel Xeon), summing to 15 min.", "BoltzTraP2, band interpolation and Boltzmann transport, 5 runs (16 atoms, 10 bands): from 2 s (42 irreducible k-points) to 16 s (1,571 irreducible k-points) on 4 vCPUs (AMD EPYC), summing to 27 s.", "Together these used 4.0 vCPU-hours."]}}